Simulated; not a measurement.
{"formula": "LiSrSeCl", "space_group": "R-3m", "property": "Bader charges", "method": {"name": "r²SCAN+rVV10, with Bader's analysis of the density", "program": "our DFT code", "known_error": "In our tests on over 100 crystals, our DFT code's and VASP's mean charges of an element differed by 0.01 e in the median, and by about 0.3 e at most, in perchlorates, where our DFT code's match a calculation with all the electrons."}, "notes": ["A Bader charge is not an oxidation state: in a salt it's usually smaller, and in an alloy it also counts how the atoms share the space.", "Our own script averages the atoms' charges, and gives any maximum of the density on a bond between two like atoms of a non-metal or metalloid to those atoms.", "The remaining notes are on the crystal's structure and ground state.", "The gap in r²SCAN+rVV10 is typically 20 to 30% too narrow, by our tests."], "structure": {"cell": {"a": 4.409, "c": 36.225}, "sites": [["Li", "6c", 0, 0, 0.1903], ["Sr", "6c", 0, 0, 0.4028], ["Se", "6c", 0, 0, 0.1197], ["Cl", "6c", 0, 0, 0.3007]], "relaxed_in": "r²SCAN+rVV10", "starting_structure": "a calculated one from the Alexandria database"}, "values": {"mean_charges_e": {"Li": 0.88, "Sr": 1.57, "Se": -1.62, "Cl": -0.83}, "mean_basin_volumes_Å3": {"Li": 4.0, "Sr": 18.9, "Se": 45.1, "Cl": 33.1}}, "ground_state": {"method": "r²SCAN+rVV10", "program": "our DFT code", "energy_above_hull_meV_per_atom": 70, "magnetic_order": "none"}, "run_times": {"this_property": ["Our DFT code, r²SCAN+rVV10 single point with Bader charges (8 atoms, 196 k-points): 17 s on 4 vCPUs (Intel Xeon)."]}}